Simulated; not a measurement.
{"formula": "C8H8O4F2", "space_group": "P-1", "property": "band gap", "method": {"name": "HSE06, without phonons or spin–orbit coupling, but for the values that name the coupling", "program": "dft", "known_error": ""}, "notes": ["Coordinates of k are in the reciprocal axes of the conventional cell."], "structure": {"cell": {"a": 5.5, "b": 6.356, "c": 6.176, "alpha": 104.88, "beta": 106.74, "gamma": 95.74}, "sites": [["C", "2i", 0.0589, 0.4128, 0.033], ["C", "2i", 0.167, 0.8261, 0.5889], ["C", "2i", 0.3103, 0.4423, 0.1581], ["C", "2i", 0.439, 0.2651, 0.2257], ["H", "2i", -0.0281, 0.7353, 0.4873], ["H", "2i", 0.0542, 0.7524, 0.0186], ["H", "2i", 0.1686, 0.953, 0.7463], ["H", "2i", 0.2546, 0.9001, 0.4818], ["O", "2i", 0.3262, 0.0771, 0.1815], ["O", "2i", 0.309, 0.6621, 0.6602], ["F", "2i", 0.4647, 0.6416, 0.2283]], "relaxed_in": "r²SCAN+rVV10", "starting_structure": "a measured one from the Crystallography Open Database"}, "values": {"band_gap_eV": 3.29, "gap_type": "indirect, but nearly direct", "valence_top_at": "zone-boundary point k = (0, 0.5, 0)", "conduction_bottom_at": "Γ", "least_direct_gap_eV": 3.32, "least_direct_gap_at": "Γ", "band_gap_with_spin_orbit_eV": 3.29}, "ground_state": {"method": "r²SCAN+rVV10", "program": "dft", "energy_above_hull_meV_per_atom": 305, "band_gap_eV": 2.47, "magnetic_order": "none"}, "notes_on_the_results": {"notes": ["Spin–orbit coupling doesn't change the gap in r²SCAN on this structure, and so is taken not to change HSE06's.", "The remaining notes are on the crystal's structure and ground state.", "Its volume ends 10% smaller and its cell's c ends 6% shorter than in the measured structure from which it began. The calculation leaves out thermal and zero-point expansion."]}, "run_times": {"this_property": ["HSE06 single point with band energies (22 atoms, 48 k-points, bands at 4 k-points): 13 s on 16 vCPUs (AMD EPYC).", "r²SCAN single point (22 atoms, 48 k-points): 6 s on 4 vCPUs (AMD EPYC).", "r²SCAN single point (22 atoms, 210 k-points): 9 s on 16 vCPUs (AMD EPYC).", "r²SCAN single point with band energies (22 atoms, 48 k-points, bands at 149 k-points): 9 s on 16 vCPUs (AMD EPYC).", "r²SCAN single point with band energies (22 atoms, 48 k-points, bands at 14 k-points): 9 s on 4 vCPUs (AMD EPYC).", "r²SCAN+SOC single point with band energies (22 atoms, 48 k-points, with a search for the band edges over many further k-points): 10 s on 16 vCPUs (AMD EPYC).", "Together these used 12 vCPU-minutes.", "Of these, the runs added for a study of the band edges with spin–orbit coupling (methods run: r²SCAN, r²SCAN+SOC) used 8.5 vCPU-minutes.", "A calculation may also rest on runs that weren't added for it."]}}